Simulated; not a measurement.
{"formula": "La2Pd5Zn3", "space_group": "Ibam", "property": "electric field gradients and quadrupole couplings", "method": {"name": "r²SCAN", "program": "our DFT code", "known_error": "In our tests on 74 crystals, 83 quadrupole couplings of various elements lay typically 10% from the measured ones, and within 25% four times in five, though small ones can be far off."}, "notes": ["The gradients are for atoms at rest. Vzz is the tensor's principal value of largest size. A coupling is the size of eQVzz/h, for the isotope's tabulated quadrupole moment Q (Stone, IAEA, INDC(NDS)-0833, 2021). A site's number counts its element's sites in the structure's order."], "caution": "Some of these results are doubtful; see the notes after them.", "values": {"sites": {"La": {"Vzz_1e21_V_per_m2": -1.83, "asymmetry": 0.29, "Vzz_axis": "along a (towards a neighbouring Zn)", "isotope": "139La", "quadrupole_coupling_size_MHz": 9.14, "highest_NQR_line_MHz": 1.94}, "Pd1": {"Vzz_1e21_V_per_m2": -8.39, "asymmetry": 0.19, "isotope": "105Pd", "quadrupole_coupling_size_MHz": 134, "highest_NQR_line_MHz": 39.9}, "Pd2": {"Vzz_1e21_V_per_m2": 11.1, "asymmetry": 0.57, "isotope": "105Pd", "quadrupole_coupling_size_MHz": 178, "highest_NQR_line_MHz": 50.4}, "Pd3": {"Vzz_1e21_V_per_m2": -7.68, "asymmetry": 0.96, "isotope": "105Pd", "quadrupole_coupling_size_MHz": 123, "highest_NQR_line_MHz": 32.7}, "Zn1": {"Vzz_1e21_V_per_m2": 2.87, "asymmetry": 0.34, "isotope": "67Zn", "quadrupole_coupling_size_MHz": 8.48, "highest_NQR_line_MHz": 2.49}, "Zn2": {"Vzz_1e21_V_per_m2": -4.49, "asymmetry": 0.07, "isotope": "67Zn", "quadrupole_coupling_size_MHz": 13.3, "highest_NQR_line_MHz": 3.97}}}, "structure": {"cell": {"a": 10.111, "b": 13.103, "c": 5.723}, "sites": [["La", "8j", 0.238, 0.1351, 0], ["Pd", "4a", 0, 0, 0.25], ["Pd", "8g", 0, 0.2992, 0.25], ["Pd", "8j", 0.1872, 0.4096, 0], ["Zn", "4b", 0.5, 0, 0.25], ["Zn", "8j", 0.0768, 0.85, 0]], "relaxed_in": "r²SCAN", "starting_structure": "a calculated one from the Alexandria database"}, "ground_state": {"method": "r²SCAN", "program": "our DFT code", "energy_above_hull_meV_per_atom": 54, "magnetic_order": "none"}, "notes_on_the_results": {"notes": ["The gradient at Pd1, Pd2 and Pd3 is what is left of large parts that cancel. In our repeats of gradients over 0.3 × 10²¹ V/m² that passed our other checks, our DFT code's and VASP's sizes differed by over a quarter at 3 of 36 sites of Pd and 12 of 55 of Pt.", "At Pd1, Pd2, Pd3, Zn1 and Zn2, a coarser mesh of k-points may change the gradient by up to a quarter, or by 0.04 × 10²¹ V/m² where it is small.", "Where the asymmetry is near 1, Vzz's sign and axis say little."]}, "run_times": {"this_property": ["Our DFT code, r²SCAN single point with electric field gradients, 2 runs (20 atoms): 39 s (288 k-points) and 79 s (540 k-points) on 16 vCPUs (Intel Xeon)."]}}